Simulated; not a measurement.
{"title": "Si₂H₆(g) → SiH₃* + SiH₃*, at the two atoms of one dimer (bare As and bare As) on GaAs(001)-c(4×4)β", "sort": "dissociative adsorption", "process": "epitaxy on GaAs from the vapour, or its doping, pretreatment or contamination", "equation": "Si₂H₆(g) → SiH₃* + SiH₃*", "surface": "GaAs(001)-c(4×4)β: blocks of three As dimers on a whole layer of As. It is clean. The site is the two atoms of one dimer (As and As), which are bare. That dimer is the middle one of its block. In the equation, * marks a group on the surface.", "molecules": ["disilane"], "series": [{"series": "dissociative adsorption, as the reaction changes (crystal: GaAs; face: (001)-c(4×4)β; cover of the other sites: none; at the two atoms of one dimer (bare As and bare As))", "what_changes": "the reaction", "here": "Si₂H₆(g) → SiH₃* + SiH₃*"}, {"series": "dissociative adsorption, as the crystal changes (reaction: Si₂H₆(g) → SiH₃* + SiH₃*; face: (001)-c(4×4)β; cover of the other sites: none; at the two atoms of one dimer (bare As and bare As))", "what_changes": "the crystal", "here": "GaAs"}, {"series": "dissociative adsorption, as the face changes (reaction: Si₂H₆(g) → SiH₃* + SiH₃*; crystal: GaAs; cover of the other sites: none)", "what_changes": "the face", "here": "(001)-c(4×4)β, at the two atoms of one dimer (bare As and bare As)"}], "method": {"slab": "The slab has 8 atomic layers, and was built at the bulk's r²SCAN+rVV10 lattice constants. Its lowest two layers are held, as is the underside's ending of H on three dangling bonds in four. The top's reconstruction and cover were chosen, and weren't tested against others. For this record DFT relaxed all but the 28 held atoms of the slab's 74 (Ga₂₄As₃₈H₁₂), in a periodic cell of 11.30 by 11.30 Å at 90° (1.28 nm²) that is 27.5 Å high.", "dft": "Plane-wave PAW DFT in our DFT code, with a cutoff of 510 eV (around which the plane waves fade out), a 2×2 mesh of k-points shifted from Γ by 0.5 and 0.5 of a step, Gaussian smearing of 0.02 eV and a dipole correction. Each gas is one molecule in a box, at the same cutoff. Structures were converged on r²SCAN+rVV10's own forces, to 0.03 eV/Å unless a doubt says otherwise, by our optimiser, in which a learned potential only chooses the next point. Each energy is then a single point with a search for lower electronic states, magnetic ones included. The values in HSE06-D3(BJ), rev-vdW-DF2 and RPBE are such single points on r²SCAN+rVV10's structures, and not those methods' own minima or saddles. RPBE has no dispersion term, so can put a state that dispersion binds, as it does a large adsorbed molecule, far too high.", "search": "Paths were searched with the potential PET-MAD (PET-MAD-S 1.6, learned from r²SCAN without spin), with D3(BJ) added. From 2 choices of reacting atoms it relaxed 103 poses with the bonds half made, tried to climb from 10 of them to saddles, and drove the bonds from 10 other starts, and found 14 paths, repeats included. 3 of the lowest paths were then tried in DFT. The record gives one that runs downhill from the gas if there is one, and otherwise the lowest, preferring those without side reactions. Each saddle has a negative curvature in DFT, and was followed down on both sides. A lower path, or another reaction altogether, may exist. Any barrier between the gas and the path's start wasn't searched for in DFT.", "zero_point_terms": "They are harmonic, from the vibrations of 14 atoms at and around the reacting bonds, with all the others held. Each is for r²SCAN+rVV10's own states, and needn't suit a method whose value is between others.", "warnings": "The optimiser's points go through the program's interface for dynamics, which can warn of a trajectory's energy whenever the search jumps to an unrelated structure. A real change of electronic state at a given structure shows against its single point, and is then listed as a doubt."}, "known_errors": ["This sort of step missed our check against measurements. Against 3 measured activation energies of hydrides' and HCl's sticking on Si(001) and Ge(001), with zero-point terms added and the lowest of our mechanisms for each, r²SCAN+rVV10 was off by 0.33 eV on average (98% of their mean size), and too low in each. On the same structures the error was 0.26 eV (77%) in HSE06-D3(BJ), 0.21 eV (62%) in rev-vdW-DF2, 0.19 eV (57%) in RPBE. An apparent activation energy of sticking is only a rough measure of the saddle's energy from the gas.", "In 94 random steps of this kind, a second search with two to four times the tries found a path more than 0.1 eV lower, or one with no barrier, in 6, where barriers averaged 1.0 eV. Six slower ones hadn't ended, and neither search can find a mechanism that wasn't among its routes.", "On our structures, mostly of non-metals, VASP's single points repeated 133 of r²SCAN+rVV10's barriers to 0.008 eV on average (1% of their mean size), and 159 reaction energies to 0.012 eV (1%). A finer k-mesh moved such values by under 0.01 eV on average (under 1%), and by 0.17 eV at most.", "Energies are electronic ones, extrapolated to no smearing, with no zero-point, thermal or entropy terms and no spin–orbit coupling. They hold for this slab and coverage, and the slab's size wasn't varied for this case."], "doubts": ["Some of these results are doubtful; see the notes after them."], "reacting_bonds": {"site_and_mechanism": "SiH₃ goes to a surface As atom and SiH₃ to the other", "bonds_to_form": ["Si75–As4", "Si76–As6"], "bonds_to_break": ["Si75–Si76"], "bonds_free_to_break_or_stay": ["As4–As6"]}, "outcome": "One saddle was found on the path.", "values": [{"quantity": "barrier", "definition": "The energy of the saddle less that of the adsorbed complex. The path itself starts 0.03 eV above the latter, and no barrier between those two was calculated.", "eV": {"r²SCAN+rVV10": 1.79, "HSE06-D3(BJ)": 1.83, "rev-vdW-DF2": 1.71, "RPBE": 1.69}, "agreement": "The slab's 3 methods with dispersion span 0.12 eV, or 7% of r²SCAN+rVV10's value.", "zero_point_term_to_add_eV": {"r²SCAN+rVV10": -0.02}}, {"quantity": "saddle's energy from the gas", "definition": "The energy of the saddle less that of the reactants apart. It's negative where the saddle lies below the gas's level.", "eV": {"r²SCAN+rVV10": 1.46, "HSE06-D3(BJ)": 1.26, "rev-vdW-DF2": 1.39, "RPBE": 2.03}, "agreement": "The slab's 3 methods with dispersion agree on the sign, and span 0.20 eV, or 14% of r²SCAN+rVV10's value. RPBE, without dispersion, has the same sign as r²SCAN+rVV10.", "zero_point_term_to_add_eV": {"r²SCAN+rVV10": 0.01}}, {"quantity": "reverse barrier", "definition": "The energy of the saddle less that of the path's end.", "eV": {"r²SCAN+rVV10": 0.93, "HSE06-D3(BJ)": 0.98, "rev-vdW-DF2": 0.83, "RPBE": 0.76}, "agreement": "The slab's 3 methods with dispersion span 0.15 eV, or 16% of r²SCAN+rVV10's value.", "zero_point_term_to_add_eV": {"r²SCAN+rVV10": -0.03}}, {"quantity": "largest rise", "definition": "Each method's own largest rise from one state to a later one, between the reactants and the products, among the states that it calculated. In r²SCAN+rVV10 it's from the adsorbed complex to the saddle.", "eV": {"r²SCAN+rVV10": 1.79, "HSE06-D3(BJ)": 1.83, "rev-vdW-DF2": 1.71, "RPBE": 2.03}, "agreement": "The slab's 3 methods with dispersion span 0.12 eV, or 7% of r²SCAN+rVV10's value.", "zero_point_term_to_add_eV": {"r²SCAN+rVV10": -0.02}}, {"quantity": "adsorption energy", "definition": "The energy of the adsorbed complex less that of the reactants apart. It's negative where the gas binds, before it reacts. Only places near the reacting sites were searched.", "eV": {"r²SCAN+rVV10": -0.34, "HSE06-D3(BJ)": -0.57, "rev-vdW-DF2": -0.32, "RPBE": 0.34}, "agreement": "The slab's 3 methods with dispersion agree on the sign, and span 0.25 eV, or 74% of r²SCAN+rVV10's value. RPBE, without dispersion, has the opposite sign to r²SCAN+rVV10.", "zero_point_term_to_add_eV": {"r²SCAN+rVV10": 0.03}}, {"quantity": "reaction energy", "definition": "The energy of the path's end less that of the reactants apart. It's negative where the step releases energy. The product is the minimum in which this path ends, and may not be the lowest.", "eV": {"r²SCAN+rVV10": 0.53, "HSE06-D3(BJ)": 0.28, "rev-vdW-DF2": 0.55, "RPBE": 1.27}, "agreement": "The slab's 3 methods with dispersion agree on the sign, and span 0.27 eV, or 51% of r²SCAN+rVV10's value. RPBE, without dispersion, has the same sign as r²SCAN+rVV10.", "zero_point_term_to_add_eV": {"r²SCAN+rVV10": 0.03}}, {"quantity": "reaction energy to the lowest product found", "definition": "The same equation's energy, to the lowest product of a separate search over sites and conformers, which a learned potential proposed and DFT relaxed. No path to that product was calculated. This case's series take this value. Its route or site, before it relaxed: SiH₃ goes to a surface As atom and SiH₃ to the other. In it As4 is bonded to Si76, As11 and As10; As6 is bonded to Si75, As14 and As12; Si75 is bonded to H81, H82, H80 and As6; Si76 is bonded to H77, H79, H78 and As4.", "eV": {"r²SCAN+rVV10": -0.47, "HSE06-D3(BJ)": -0.81, "rev-vdW-DF2": -0.33, "RPBE": 0.46}, "agreement": "The slab's 3 methods with dispersion agree on the sign, and span 0.48 eV, or 102% of r²SCAN+rVV10's value. RPBE, without dispersion, has the opposite sign to r²SCAN+rVV10."}], "rate_constants": {"about": "log₁₀ of rates in s⁻¹ over one saddle at one site, by harmonic transition-state theory. Each takes its method's energies, and r²SCAN+rVV10's quantum vibrations of the atoms that the zero-point terms cover, with those under 50 cm⁻¹ raised to that. The spread is that of the methods with dispersion. It isn't the whole error, since tunnelling, other paths, anharmonic motion and the other atoms' entropy are left out. None is given where a barrier is too low for the theory, or from a molecule that the method binds by under 3kT. They haven't been checked against measurements, and aren't rates of growth or etching.", "tables": [{"of": "From the gas over the saddle. It's for a free site and an ideal gas at 1 Torr, and holds while adsorbed molecules mostly desorb again. None is given where they would mostly fill the site.", "rates": [{"celsius": 400, "log10_per_second": {"r²SCAN+rVV10": -9.3, "HSE06-D3(BJ)": -7.8, "rev-vdW-DF2": -8.7, "RPBE": -13.5}, "spread_in_decades": 1.5}, {"celsius": 550, "log10_per_second": {"r²SCAN+rVV10": -7.1, "HSE06-D3(BJ)": -5.9, "rev-vdW-DF2": -6.7, "RPBE": -10.6}, "spread_in_decades": 1.2}, {"celsius": 700, "log10_per_second": {"r²SCAN+rVV10": -5.6, "HSE06-D3(BJ)": -4.6, "rev-vdW-DF2": -5.3, "RPBE": -8.6}, "spread_in_decades": 1.0}]}, {"of": "From the adsorbed complex over the saddle. The molecule can desorb instead, so this doesn't rank gases by how readily they react.", "rates": [{"celsius": 400, "log10_per_second": {"r²SCAN+rVV10": -1.3, "HSE06-D3(BJ)": -1.6, "rev-vdW-DF2": -0.7, "RPBE": null}, "spread_in_decades": 0.9}, {"celsius": 550, "log10_per_second": {"r²SCAN+rVV10": 1.1, "HSE06-D3(BJ)": 0.9, "rev-vdW-DF2": 1.6, "RPBE": null}, "spread_in_decades": 0.7}, {"celsius": 700, "log10_per_second": {"r²SCAN+rVV10": 2.8, "HSE06-D3(BJ)": 2.6, "rev-vdW-DF2": 3.2, "RPBE": null}, "spread_in_decades": 0.6}]}, {"of": "Backwards from the path's end over the saddle.", "rates": [{"celsius": 400, "log10_per_second": {"r²SCAN+rVV10": 5.7, "HSE06-D3(BJ)": 5.4, "rev-vdW-DF2": 6.5, "RPBE": 7.0}, "spread_in_decades": 1.1}, {"celsius": 550, "log10_per_second": {"r²SCAN+rVV10": 7.0, "HSE06-D3(BJ)": 6.7, "rev-vdW-DF2": 7.6, "RPBE": 8.0}, "spread_in_decades": 0.9}, {"celsius": 700, "log10_per_second": {"r²SCAN+rVV10": 7.8, "HSE06-D3(BJ)": 7.6, "rev-vdW-DF2": 8.3, "RPBE": 8.7}, "spread_in_decades": 0.7}]}]}, "states": {"about": "All of these are r²SCAN+rVV10's, unless a key names another method. An atom's number is its place in the cell, and a bonded neighbour is any atom within about 1.3 times the sum of the covalent radii, which at a saddle can be a mere contact. Energies count from the surface before the step, with any arriving gas far away. An imaginary wavenumber is from DFT's curvature along a direction that the optimiser's model gave, so its size is a lower limit. Stiff vibrations are the harmonic ones above 1300 cm⁻¹, of the atoms around the reacting bonds alone. Bader's charges are left out where their basins were doubtful, and on a slab with covalent bonds between like atoms, where their signs can mislead. Löwdin's are on another scale, and are too positive by the electrons that their orbitals miss, as their mean shows. A slab's gap and edges are those of the whole thin slab at its k-points, surface states and underside included, so they aren't the material's own. Those points omit Γ, so they can overstate even the slab's gap, and serve only to compare states. Where a molecule has no bound empty level, its LUMO is a state of its box. The dipole is the whole cell's, and is positive where its positive end is on top.", "in_order": [{"state": "the surface before the step", "is": "a minimum", "lengths_Å": {"As4–As6": 2.57}, "bonded_neighbours_Å": {"As4": "As10 2.50, As11 2.50, As6 2.57", "As6": "As12 2.50, As14 2.50, As4 2.57"}, "loewdin_charges_e": {"As4": 0.08, "As6": 0.08, "mean of all atoms": 0.03}, "gap_eV": {"r²SCAN+rVV10": 1.23, "HSE06-D3(BJ)": 1.66}, "band_edges_from_the_vacuum_eV": {"r²SCAN+rVV10": {"highest_filled": -5.29, "lowest_empty": -4.06}, "HSE06-D3(BJ)": {"highest_filled": -5.51, "lowest_empty": -3.84}}, "dipole_e_Å": -0.42}, {"state": "the arriving gas", "is": "a molecule of Si₂H₆", "lengths_Å": {"Si75–Si76": 2.34}, "stiff_vibrations_per_cm": [2209, 2214, 2215, 2216, 2224, 2225], "bonded_neighbours_Å": {"Si75": "H80 1.48, H81 1.48, H82 1.48, Si76 2.34", "Si76": "H79 1.48, H78 1.48, H77 1.48, Si75 2.34"}, "loewdin_charges_e": {"Si75": 0.4, "Si76": 0.4, "mean of all atoms": 0.05}, "homo_lumo_gap_eV": {"r²SCAN+rVV10": 7.19, "HSE06-D3(BJ)": 7.45}}, {"state": "the adsorbed complex", "is": "a minimum off the path, the lowest that was found with the gas whole, which may lie at another site", "energy_eV": -0.34, "lengths_Å": {"Si75–Si76": 2.34, "H82–As6": 2.92, "Si75–As13": 3.82}, "stiff_vibrations_per_cm": [2191, 2196, 2201, 2211, 2213, 2227], "bonded_neighbours_Å": {"As6": "As12 2.50, As14 2.50, As4 2.56", "As13": "Ga15 2.45, Ga21 2.45, As5 2.48", "Si75": "H81 1.48, H82 1.49, H80 1.49, Si76 2.34", "Si76": "H79 1.49, H78 1.49, H77 1.49, Si75 2.34", "H82": "Si75 1.49"}, "loewdin_charges_e": {"As6": 0.08, "As13": -0.09, "Si75": 0.38, "Si76": 0.38, "H82": -0.1, "mean of all atoms": 0.03}, "gap_eV": {"r²SCAN+rVV10": 1.22, "HSE06-D3(BJ)": 1.66}, "dipole_e_Å": -0.39}, {"state": "the path's start", "is": "a minimum", "energy_eV": -0.3, "lengths_Å": {"Si75–As4": 3.83, "Si76–As6": 4.93, "Si75–Si76": 2.34, "As4–As6": 2.57}}, {"state": "the saddle", "is": "a saddle", "energy_eV": 1.46, "lengths_Å": {"Si75–As4": 2.46, "Si76–As6": 2.89, "Si75–Si76": 2.83, "As4–As6": 2.52}, "angles_deg": {"Si76–Si75–As4": 83, "As6–As4–Si75": 103, "Si75–Si76–As6": 86, "As4–As6–Si76": 81}, "imaginary_wavenumber_per_cm": 236, "stiff_vibrations_per_cm": [2122, 2142, 2153, 2161, 2181, 2237], "bonded_neighbours_Å": {"As4": "Si75 2.46, As11 2.49, As6 2.52, As10 2.58", "As6": "As14 2.50, As4 2.52, As12 2.61, Si76 2.89", "Si75": "H82 1.48, H80 1.49, H81 1.49, As4 2.46, Si76 2.83", "Si76": "H79 1.49, H77 1.49, H78 1.50, Si75 2.83, As6 2.89"}, "loewdin_charges_e": {"As4": 0.18, "As6": 0.13, "Si75": 0.46, "Si76": 0.21, "mean of all atoms": 0.03}, "gap_eV": {"r²SCAN+rVV10": 1.14, "HSE06-D3(BJ)": 1.53}, "dipole_e_Å": -0.43}, {"state": "the path's end", "is": "a minimum", "energy_eV": 0.53, "lengths_Å": {"Si75–As4": 2.37, "Si76–As6": 2.42, "Si75–Si76": 3.87, "As4–As6": 2.5}, "stiff_vibrations_per_cm": [2174, 2217, 2223, 2237, 2251, 2255], "bonded_neighbours_Å": {"As4": "Si75 2.37, As11 2.48, As6 2.50, As10 2.55", "As6": "Si76 2.42, As14 2.50, As4 2.50", "Si75": "H82 1.48, H80 1.48, H81 1.48, As4 2.37", "Si76": "H79 1.48, H78 1.48, H77 1.49, As6 2.42"}, "loewdin_charges_e": {"As4": 0.17, "As6": 0.08, "Si75": 0.52, "Si76": 0.41, "mean of all atoms": 0.03}, "gap_eV": {"r²SCAN+rVV10": 0.76, "HSE06-D3(BJ)": 1.18}, "dipole_e_Å": -0.04, "other_bonds_since_the_reactants": "As6–As12 parted"}]}, "structures": {"about": "Positions in Å of the reacting groups and the atoms that hold them, with the vacuum along +z. The slab is periodic in its plane, so two bonded atoms may be printed a cell apart. The minima and saddles are r²SCAN+rVV10's.", "the path's start": "As4 6.22 6.19 16.72; As6 8.03 8.02 16.74; As10 7.18 4.41 15.27; As11 4.41 7.18 15.29; As12 9.81 7.06 15.28; As14 7.06 9.81 15.28; Si75 3.38 5.67 19.25; Si76 4.50 7.52 20.15; H77 5.14 7.13 21.43; H78 5.57 8.02 19.24; H79 3.55 8.63 20.40; H80 2.24 5.32 20.13; H81 2.85 5.97 17.89; H82 4.29 4.50 19.15", "the saddle": "As4 6.27 6.35 16.64; As6 8.02 8.15 16.88; As10 7.18 4.35 15.28; As11 4.36 7.24 15.31; As12 9.79 7.07 15.30; As14 7.04 9.87 15.35; Si75 5.41 6.13 18.93; Si76 6.43 8.76 19.20; H77 7.11 7.99 20.29; H78 7.31 9.94 18.96; H79 5.14 9.29 19.73; H80 4.65 6.94 19.92; H81 4.43 5.11 18.46; H82 6.55 5.44 19.57", "the path's end": "As4 5.99 6.23 16.52; As6 7.44 8.12 17.27; As10 7.25 4.41 15.26; As11 4.16 7.26 15.21; As12 9.89 7.17 15.47; As14 6.89 9.83 15.53; Si75 5.01 5.14 18.39; Si76 6.18 8.73 19.24; H77 6.53 7.54 20.07; H78 6.92 9.90 19.78; H79 4.72 8.94 19.34; H80 4.10 6.11 19.04; H81 4.30 3.98 17.81; H82 6.11 4.73 19.29"}, "notes_on_the_results": {"doubts": ["By the path's end, As6–As12 parted too. The equation doesn't show that, and the energies include it."]}, "run_times": ["relaxations with the learned potential PET-MAD and D3(BJ) (74 atoms): 26 s on 8 vCPUs (AMD EPYC).", "search for the step's paths with the learned potential PET-MAD and D3(BJ) (82 atoms): 882 s on 16 vCPUs (Intel Xeon).", "r²SCAN+rVV10 relaxation in our DFT code, with the learned potential PET-MAD choosing the steps, 7 runs (74 to 82 atoms): 61 to 196 s each on 16 vCPUs (AMD EPYC, Intel Xeon).", "r²SCAN+rVV10 single point in our DFT code, with a search for lower electronic states, 10 runs (74 to 82 atoms): 113 to 416 s each on 16 vCPUs (AMD EPYC, AMD EPYC 9755, Intel Xeon).", "r²SCAN+rVV10 relaxation of a molecule in our DFT code, with the learned potential PET-MAD choosing the steps (8 atoms): 16 s on 8 vCPUs (AMD EPYC).", "r²SCAN+rVV10 single point of a molecule in our DFT code, with a search for lower electronic states (8 atoms): 25 s on 8 vCPUs (AMD EPYC).", "r²SCAN+rVV10 search for saddles and their ends in our DFT code, with the learned potential PET-MAD choosing the steps (82 atoms): 1,379 s on 16 vCPUs (AMD EPYC).", "search for the lowest product with the learned potential PET-MAD and D3(BJ) (82 atoms): 206 s on 16 vCPUs (Intel Xeon).", "rev-vdW-DF2 single point in our DFT code, with a search for lower electronic states, 2 runs (74 to 82 atoms): 79 to 330 s each on 16 vCPUs (AMD EPYC, AMD EPYC 9755).", "RPBE single point in our DFT code, with a search for lower electronic states, 2 runs (74 to 82 atoms): 81 to 121 s each on 16 vCPUs (AMD EPYC).", "HSE06-D3(BJ) single point in our DFT code, with a search for lower electronic states (82 atoms): 29 s on one H100.", "ωB97M-V single point in our DFT code, with a search for lower electronic states (82 atoms): 63 s on one H100.", "rev-vdW-DF2 single point of a molecule in our DFT code, with a search for lower electronic states (8 atoms): 11 s on 8 vCPUs (AMD EPYC).", "RPBE single point of a molecule in our DFT code, with a search for lower electronic states (8 atoms): 6 s on 8 vCPUs (AMD EPYC).", "HSE06-D3(BJ) single point of a molecule in our DFT code, with a search for lower electronic states (8 atoms): 13 s on 8 vCPUs (AMD EPYC).", "HSE06-D3(BJ) single point in our DFT code, with a search for lower electronic states (74 atoms): 681 s on 16 vCPUs (AMD EPYC).", "rev-vdW-DF2 single points on 3 structures in our DFT code, with a search for lower electronic states (82 atoms): 542 s on 16 vCPUs (AMD EPYC).", "RPBE single points on 3 structures in our DFT code, with a search for lower electronic states (82 atoms): 1,304 s on 16 vCPUs (Intel Xeon).", "HSE06-D3(BJ) single points on 3 structures in our DFT code, with a search for lower electronic states (82 atoms): 72 s on one H100.", "r²SCAN+rVV10 force constants by finite differences in our DFT code, 4 runs (74 to 82 atoms): 542 to 3,059 s each on 16 vCPUs (AMD EPYC, Intel Xeon).", "r²SCAN+rVV10 force constants by finite differences in our DFT code (8 atoms): 80 s on 8 vCPUs (AMD EPYC)."]}